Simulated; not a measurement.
{"formula": "MgTiNiIr", "space_group": "F-43m", "property": "orbital make-up of the electronic states", "method": {"name": "r²SCAN, with Löwdin's projections of the states", "program": "our DFT code", "known_error": "In our tests on 61 crystals, our DFT code and VASP agreed within 0.05 eV on a centre and 1 point on a share nine times in ten, but another choice of orbitals often changes a share by 10 to 60% of itself, and typically moves a centre by 0.1 eV, or by 0.3 for an early metal's d and 0.7 for a metal's p."}, "notes": ["Our DFT code projects the states on free atoms' orbitals, made orthogonal by Löwdin's method, and our own script averages over energy, so counts and shares are approximate.", "A shell's centre is the mean energy of the middle 80% of its filled states, over all its element's atoms, and its marks are the means around their 10% and 90% points. Its count includes its share of the bonds, so a formally empty shell has one too.", "Energies are from the Fermi level, and states are counted down to −12 eV, or −17 for Ti 3d. A shell may have gaps between its marks, so its centre is a mean and needn't be a level. Weight in a distant band can pull a mark far out, and the centre too.", "Densities of states are of both spins, and are converged to about 5%, except beside narrow peaks and in dips. Those at the Fermi level are averaged over about 0.1 eV, so beside a steep edge they take in its tail.", "The rest of the states lies in shells that aren't named, such as most elements' outer s, or in no orbital, as between the atoms. Most metals' empty p shells aren't projected on, so their neighbours' counts and shares take in part of that weight.", "These states are calculated without spin–orbit coupling, which would split Ir 5d."], "caution": "The crystal's structure or ground state is in some doubt; see the notes after the results.", "values": {"filled_shells": {"Ti 3d": {"electrons_per_atom": 2.9, "centre_eV": -2.7, "lower_mark_eV": -4.8, "upper_mark_eV": -0.6}, "Ni 3d": {"electrons_per_atom": 8.9, "centre_eV": -2.29, "lower_mark_eV": -3.7, "upper_mark_eV": -1.4}, "Ir 5d": {"electrons_per_atom": 8.3, "centre_eV": -3.35, "lower_mark_eV": -4.7, "upper_mark_eV": -1.8}}, "states_at_the_fermi_level_per_eV_per_atom": 0.63, "mean_states_per_eV_per_atom_in_ranges_from_the_fermi_level": {"−1.5 to 0 eV": 0.48, "−0.3 to 0 eV": 0.45, "0 to 0.3 eV": 0.68, "0 to 1.5 eV": 0.7}, "shares_at_the_fermi_level_percent": {"Ni 3d": 37, "Ti 3d": 31, "Ir 5d": 14, "the rest": 19}, "states_at_the_fermi_level_per_eV_per_atom_of_its_element": {"Ti 3d": 0.77, "Ni 3d": 0.93, "Ir 5d": 0.35}}, "structure": {"cell": {"a": 6.086}, "sites": [["Mg", "4a", 0, 0, 0], ["Ti", "4b", 0.5, 0.5, 0.5], ["Ni", "4c", 0.25, 0.25, 0.25], ["Ir", "4d", 0.75, 0.75, 0.75]], "relaxed_in": "r²SCAN", "starting_structure": "a calculated one from the Alexandria database"}, "ground_state": {"method": "r²SCAN", "program": "our DFT code", "energy_above_hull_meV_per_atom": 36, "magnetic_order": "ferromagnetic", "kind_of_order_is_decided_in_this_method": false}, "notes_on_the_results": {"notes": ["Within 1.5 eV of the Fermi level the density of states, per eV and atom and averaged over about 0.1 eV, is highest (1.25) at the upper end of that range. Within 1.5 eV of the Fermi level it is lowest (0.21) at +1.10 eV.", "The remaining notes are on the crystal's structure and ground state.", "The magnetic order is undecided, since the lowest states are too close to rank with confidence. DFT often gives a metal weak moments that the real one lacks, so this one's may not be real."]}, "run_times": {"this_property": ["Our DFT code, r²SCAN single point with density of states (4 atoms, 10×10×10 k-mesh, 19×19×19 k-mesh for the density of states, spin-polarised): 55 s on 4 vCPUs (AMD EPYC)."]}}